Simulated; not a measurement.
{"material": "amorphous Al₀.₉Hf₀.₁O₁.₅₅ on GaN", "family": "amorphous insulators on GaN and silicon carbide", "design": {"channel": "GaN", "host": "Al", "guest": "Hf", "share": 0.1, "nitrogen": 0}, "what": "one periodic stack of amorphous Al₀.₉Hf₀.₁O₁.₅₅ and GaN(0001), with two interfaces", "formula": "Al44Ga120Hf5H18N120O85", "method": "Quenched from the melt with the learned potential PET-MAD, and partly relaxed in r²SCAN with the channel's inner planes held. The barriers use this stack's line-up, HSE06 edges for the channel, and dielectric-dependent PBE0 edges for the vibrating glass. The channel is two mirrored halves, whose backs are capped with hydrogen and face each other across a gap.", "check_against_measurements": {"summary": "Barriers for holes were compared with 18 photoemission values from three groups, mostly of simple oxides on GaN. A change of insulator within one group's values was 0.63 eV off, against 1.03 eV for predicting no change, but among the metal oxides alone it was hardly better than predicting no change. Barriers for electrons failed the same check (1.6 eV off, no better than no change), and oxynitrides, the interface's own dipole and the other properties are unchecked.", "properties": {"barrier for holes": {"bar": "missed, with an error in a change of 0.63 eV, where 0.5 was allowed and predicting no change gives 1.03", "least_change_taken_as_resolved": "0.65 eV"}}, "failed": {"barrier for electrons": "an error in a change of 1.63 eV, against a bar of 0.50 and 1.60 for predicting no change"}}, "known_limit": "Against 12 measured cases on GaN and SiC, ten of this method's conduction edges were within about 0.8 eV, as often high as low. MgO's was about 3 eV too low, and that of an oxide of Al and Ti 1.5 eV too high. So a change in the barrier for electrons between insulators was no better than predicting none.", "caveats": ["By our own rule, a cell is partly crystallised if its cations' strongest Bragg peak is over half a perfect crystal's. Glassy ones have 0.15 to 0.4 of it, and some lie between.", "The hybrid's gaps of these glasses can miss those of real films by about 2 eV either way. Silica's is 9.9 eV against a measured 8.9 (Afanas'ev and Stesmans, 2000), and MgO's barriers on GaN are 2.3 eV for holes and 0.1 for electrons, against a measured 1.2 and 2.8 (Supardan and colleagues, 2019)."], "against_photoemission": "This very pair wasn't compared. In the check's Al₂O₃ on GaN, the insulator's conduction edge over the channel's valence edge is 0.13 eV above the median of 3 series of measurements (whose values span 0.8 eV), and the barrier for holes is within 0.1 eV of the median of 2 series of measurements (whose values span 0.8 eV). This design may miss by another amount.", "quench_ps": 13.8, "partly_crystallised": false, "strongest_bragg_peak_of_the_cations": 0.213, "barriers_ev": {"electrons": 2.462, "holes": 1.49}, "r2scan_gap_at_one_k_point_ev": 2.153, "largest_force_left_ev_angstrom": 0.115, "structure_from_learned_potential": {"lattice_angstrom": [[9.567, 5.524, 0.0], [-9.567, 5.524, 0.0], [0.0, 0.0, 45.376]], "sites_fractional": [["Ga", 0.9982, 0.5022, 0.6197], ["Ga", 0.1655, 0.8333, 0.6205], ["Ga", 0.9988, 0.0037, 0.6167], ["Ga", 0.1688, 0.3421, 0.6205], ["Ga", 0.3239, 0.6788, 0.6157], ["Ga", 0.3337, 0.1671, 0.6178], ["Ga", 0.5048, 0.4989, 0.6182], ["Ga", 0.6552, 0.8274, 0.6188], ["Ga", 0.5011, 0.0023, 0.6156], ["Ga", 0.6659, 0.3313, 0.6173], ["Ga", 0.8333, 0.6775, 0.6219], ["Ga", 0.8373, 0.1685, 0.6142], ["N", 0.1545, 0.6654, 0.6018], ["N", 0.3307, 0.9989, 0.6043], ["N", 0.1677, 0.1744, 0.605], ["N", 0.3363, 0.5085, 0.6075], ["N", 0.4976, 0.8339, 0.6022], ["N", 0.5002, 0.333, 0.6032], ["N", 0.6663, 0.6685, 0.6044], ["N", 0.8259, 0.9942, 0.6042], ["N", 0.6698, 0.1698, 0.6023], ["N", 0.8304, 0.5059, 0.6069], ["N", 0.9989, 0.837, 0.6046], ["N", 0.0039, 0.3387, 0.6038], ["Ga", 0.1644, 0.6668, 0.5602], ["Ga", 0.3318, 0.9988, 0.5613], ["Ga", 0.1671, 0.1681, 0.5615], ["Ga", 0.3337, 0.5008, 0.562], ["Ga", 0.5004, 0.8333, 0.5601], ["Ga", 0.5002, 0.3331, 0.5607], ["Ga", 0.6677, 0.6672, 0.5615], ["Ga", 0.8319, 0.998, 0.5608], ["Ga", 0.6669, 0.1674, 0.56], ["Ga", 0.8338, 0.502, 0.5624], ["Ga", 0.9998, 0.8327, 0.5617], ["Ga", 0.0018, 0.3356, 0.561], ["N", 0.0, 0.5, 0.547], ["N", 0.1667, 0.8333, 0.547], ["N", 0.0, 0.0, 0.547], ["N", 0.1667, 0.3333, 0.547], ["N", 0.3333, 0.6667, 0.547], ["N", 0.3333, 0.1667, 0.547], ["N", 0.5, 0.5, 0.547], ["N", 0.6667, 0.8333, 0.547], ["N", 0.5, 0.0, 0.547], ["N", 0.6667, 0.3333, 0.547], ["N", 0.8333, 0.6667, 0.547], ["N", 0.8333, 0.1667, 0.547], ["Ga", 0.0, 0.5, 0.5039], ["Ga", 0.1667, 0.8333, 0.5039], ["Ga", 0.0, 0.0, 0.5039], ["Ga", 0.1667, 0.3333, 0.5039], ["Ga", 0.3333, 0.6667, 0.5039], ["Ga", 0.3333, 0.1667, 0.5039], ["Ga", 0.5, 0.5, 0.5039], ["Ga", 0.6667, 0.8333, 0.5039], ["Ga", 0.5, 0.0, 0.5039], ["Ga", 0.6667, 0.3333, 0.5039], ["Ga", 0.8333, 0.6667, 0.5039], ["Ga", 0.8333, 0.1667, 0.5039], ["N", 0.1667, 0.6667, 0.4898], ["N", 0.3333, 1.0, 0.4898], ["N", 0.1667, 0.1667, 0.4898], ["N", 0.3333, 0.5, 0.4898], ["N", 0.5, 0.8333, 0.4898], ["N", 0.5, 0.3333, 0.4898], ["N", 0.6667, 0.6667, 0.4898], ["N", 0.8333, 1.0, 0.4898], ["N", 0.6667, 0.1667, 0.4898], ["N", 0.8333, 0.5, 0.4898], ["N", 0.0, 0.8333, 0.4898], ["N", 1.0, 0.3333, 0.4898], ["Ga", 0.1667, 0.6667, 0.4466], ["Ga", 0.3333, 1.0, 0.4466], ["Ga", 0.1667, 0.1667, 0.4466], ["Ga", 0.3333, 0.5, 0.4466], ["Ga", 0.5, 0.8333, 0.4466], ["Ga", 0.5, 0.3333, 0.4466], ["Ga", 0.6667, 0.6667, 0.4466], ["Ga", 0.8333, 1.0, 0.4466], ["Ga", 0.6667, 0.1667, 0.4466], ["Ga", 0.8333, 0.5, 0.4466], ["Ga", 0.0, 0.8333, 0.4466], ["Ga", 1.0, 0.3333, 0.4466], ["N", 0.0, 0.5, 0.4325], ["N", 0.1667, 0.8333, 0.4325], ["N", 0.0, 0.0, 0.4325], ["N", 0.1667, 0.3333, 0.4325], ["N", 0.3333, 0.6667, 0.4325], ["N", 0.3333, 0.1667, 0.4325], ["N", 0.5, 0.5, 0.4325], ["N", 0.6667, 0.8333, 0.4325], ["N", 0.5, 0.0, 0.4325], ["N", 0.6667, 0.3333, 0.4325], ["N", 0.8333, 0.6667, 0.4325], ["N", 0.8333, 0.1667, 0.4325], ["Ga", 0.0, 0.5, 0.3894], ["Ga", 0.1667, 0.8333, 0.3894], ["Ga", 0.0, 0.0, 0.3894], ["Ga", 0.1667, 0.3333, 0.3894], ["Ga", 0.3333, 0.6667, 0.3894], ["Ga", 0.3333, 0.1667, 0.3894], ["Ga", 0.5, 0.5, 0.3894], ["Ga", 0.6667, 0.8333, 0.3894], ["Ga", 0.5, 0.0, 0.3894], ["Ga", 0.6667, 0.3333, 0.3894], ["Ga", 0.8333, 0.6667, 0.3894], ["Ga", 0.8333, 0.1667, 0.3894], ["N", 0.1667, 0.6667, 0.3753], ["N", 0.3333, 1.0, 0.3753], ["N", 0.1667, 0.1667, 0.3753], ["N", 0.3333, 0.5, 0.3753], ["N", 0.5, 0.8333, 0.3753], ["N", 0.5, 0.3333, 0.3753], ["N", 0.6667, 0.6667, 0.3753], ["N", 0.8333, 1.0, 0.3753], ["N", 0.6667, 0.1667, 0.3753], ["N", 0.8333, 0.5, 0.3753], ["N", 0.0, 0.8333, 0.3753], ["N", 1.0, 0.3333, 0.3753], ["H", 0.3333, 1.0, 0.3528], ["H", 0.1667, 0.1667, 0.3528], ["H", 0.3333, 0.5, 0.3528], ["H", 0.5, 0.8333, 0.3528], ["H", 0.6667, 0.6667, 0.3528], ["H", 0.6667, 0.1667, 0.3528], ["H", 0.8333, 0.5, 0.3528], ["H", 0.0, 0.8333, 0.3528], ["H", 1.0, 0.3333, 0.3528], ["Ga", 0.0105, 0.4992, 0.9992], ["Ga", 0.1676, 0.8304, 1.0], ["Ga", 0.0024, 0.9927, 0.0009], ["Ga", 0.1683, 0.3276, 0.0025], ["Ga", 0.3408, 0.6627, 0.0027], ["Ga", 0.3379, 0.1638, 0.0065], ["Ga", 0.5024, 0.4974, 0.9997], ["Ga", 0.6684, 0.828, 0.9998], ["Ga", 0.4967, 0.9857, 0.996], ["Ga", 0.6793, 0.3314, 0.9981], ["Ga", 0.8395, 0.6651, 0.0008], ["Ga", 0.836, 0.1617, 0.0017], ["N", 0.1724, 0.6662, 0.0139], ["N", 0.3374, 0.9963, 0.0134], ["N", 0.169, 0.1599, 0.0156], ["N", 0.3356, 0.4915, 0.0157], ["N", 0.5048, 0.8311, 0.0152], ["N", 0.5083, 0.3306, 0.0129], ["N", 0.6691, 0.661, 0.0142], ["N", 0.8362, 0.9946, 0.0142], ["N", 0.6634, 0.1559, 0.0125], ["N", 0.8431, 0.5001, 0.0139], ["N", 0.0036, 0.8306, 0.0154], ["N", 0.0034, 0.3315, 0.0153], ["Ga", 0.1667, 0.6661, 0.0571], ["Ga", 0.3343, 0.9976, 0.0574], ["Ga", 0.1657, 0.1656, 0.0585], ["Ga", 0.3341, 0.499, 0.058], ["Ga", 0.5014, 0.8342, 0.0573], ["Ga", 0.5031, 0.3351, 0.0573], ["Ga", 0.6672, 0.6665, 0.057], ["Ga", 0.8331, 0.9988, 0.0573], ["Ga", 0.6652, 0.1645, 0.0561], ["Ga", 0.8351, 0.5003, 0.0569], ["Ga", 0.0001, 0.8328, 0.0577], ["Ga", 0.0001, 0.3338, 0.0578], ["N", 0.0, 0.5, 0.0713], ["N", 0.1667, 0.8333, 0.0713], ["N", 0.0, 0.0, 0.0713], ["N", 0.1667, 0.3333, 0.0713], ["N", 0.3333, 0.6667, 0.0713], ["N", 0.3333, 0.1667, 0.0713], ["N", 0.5, 0.5, 0.0713], ["N", 0.6667, 0.8333, 0.0713], ["N", 0.5, 0.0, 0.0713], ["N", 0.6667, 0.3333, 0.0713], ["N", 0.8333, 0.6667, 0.0713], ["N", 0.8333, 0.1667, 0.0713], ["Ga", 0.0, 0.5, 0.1145], ["Ga", 0.1667, 0.8333, 0.1145], ["Ga", 0.0, 0.0, 0.1145], ["Ga", 0.1667, 0.3333, 0.1145], ["Ga", 0.3333, 0.6667, 0.1145], ["Ga", 0.3333, 0.1667, 0.1145], ["Ga", 0.5, 0.5, 0.1145], ["Ga", 0.6667, 0.8333, 0.1145], ["Ga", 0.5, 0.0, 0.1145], ["Ga", 0.6667, 0.3333, 0.1145], ["Ga", 0.8333, 0.6667, 0.1145], ["Ga", 0.8333, 0.1667, 0.1145], ["N", 0.1667, 0.6667, 0.1286], ["N", 0.3333, 1.0, 0.1286], ["N", 0.1667, 0.1667, 0.1286], ["N", 0.3333, 0.5, 0.1286], ["N", 0.5, 0.8333, 0.1286], ["N", 0.5, 0.3333, 0.1286], ["N", 0.6667, 0.6667, 0.1286], ["N", 0.8333, 1.0, 0.1286], ["N", 0.6667, 0.1667, 0.1286], ["N", 0.8333, 0.5, 0.1286], ["N", 0.0, 0.8333, 0.1286], ["N", 1.0, 0.3333, 0.1286], ["Ga", 0.1667, 0.6667, 0.1717], ["Ga", 0.3333, 1.0, 0.1717], ["Ga", 0.1667, 0.1667, 0.1717], ["Ga", 0.3333, 0.5, 0.1717], ["Ga", 0.5, 0.8333, 0.1717], ["Ga", 0.5, 0.3333, 0.1717], ["Ga", 0.6667, 0.6667, 0.1717], ["Ga", 0.8333, 1.0, 0.1717], ["Ga", 0.6667, 0.1667, 0.1717], ["Ga", 0.8333, 0.5, 0.1717], ["Ga", 0.0, 0.8333, 0.1717], ["Ga", 1.0, 0.3333, 0.1717], ["N", 0.0, 0.5, 0.1858], ["N", 0.1667, 0.8333, 0.1858], ["N", 0.0, 0.0, 0.1858], ["N", 0.1667, 0.3333, 0.1858], ["N", 0.3333, 0.6667, 0.1858], ["N", 0.3333, 0.1667, 0.1858], ["N", 0.5, 0.5, 0.1858], ["N", 0.6667, 0.8333, 0.1858], ["N", 0.5, 0.0, 0.1858], ["N", 0.6667, 0.3333, 0.1858], ["N", 0.8333, 0.6667, 0.1858], ["N", 0.8333, 0.1667, 0.1858], ["Ga", 0.0, 0.5, 0.2289], ["Ga", 0.1667, 0.8333, 0.2289], ["Ga", 0.0, 0.0, 0.2289], ["Ga", 0.1667, 0.3333, 0.2289], ["Ga", 0.3333, 0.6667, 0.2289], ["Ga", 0.3333, 0.1667, 0.2289], ["Ga", 0.5, 0.5, 0.2289], ["Ga", 0.6667, 0.8333, 0.2289], ["Ga", 0.5, 0.0, 0.2289], ["Ga", 0.6667, 0.3333, 0.2289], ["Ga", 0.8333, 0.6667, 0.2289], ["Ga", 0.8333, 0.1667, 0.2289], ["N", 0.1667, 0.6667, 0.2431], ["N", 0.3333, 1.0, 0.2431], ["N", 0.1667, 0.1667, 0.2431], ["N", 0.3333, 0.5, 0.2431], ["N", 0.5, 0.8333, 0.2431], ["N", 0.5, 0.3333, 0.2431], ["N", 0.6667, 0.6667, 0.2431], ["N", 0.8333, 1.0, 0.2431], ["N", 0.6667, 0.1667, 0.2431], ["N", 0.8333, 0.5, 0.2431], ["N", 0.0, 0.8333, 0.2431], ["N", 1.0, 0.3333, 0.2431], ["H", 0.3333, 1.0, 0.2655], ["H", 0.1667, 0.1667, 0.2655], ["H", 0.3333, 0.5, 0.2655], ["H", 0.5, 0.8333, 0.2655], ["H", 0.6667, 0.6667, 0.2655], ["H", 0.6667, 0.1667, 0.2655], ["H", 0.8333, 0.5, 0.2655], ["H", 0.0, 0.8333, 0.2655], ["H", 1.0, 0.3333, 0.2655], ["O", 0.0023, 0.876, 0.8559], ["Al", 0.3883, 0.1622, 0.9009], ["Hf", 0.4563, 0.831, 0.6793], ["O", 0.2146, 0.1143, 0.8082], ["O", 0.8402, 0.1277, 0.7587], ["O", 0.3532, 0.6349, 0.9638], ["O", 0.3727, 0.9895, 0.9024], ["O", 0.2117, 0.3454, 0.8429], ["O", 0.0001, 0.6928, 0.8138], ["O", 0.9633, 0.1595, 0.8161], ["O", 0.5643, 0.2186, 0.8919], ["O", 0.0306, 0.5233, 0.659], ["Al", 0.1409, 0.6853, 0.6751], ["O", 0.5507, 0.599, 0.7104], ["Al", 0.5867, 0.371, 0.6792], ["O", 0.2822, 0.7215, 0.921], ["O", 0.2179, 0.8152, 0.8531], ["Al", 0.7255, 0.8213, 0.7932], ["O", 0.7397, 0.3482, 0.9608], ["Al", 0.8749, 0.3316, 0.9459], ["Al", 0.3376, 0.2977, 0.8472], ["O", 0.0698, 0.1104, 0.7605], ["O", 0.6863, 0.5072, 0.9063], ["Al", 0.6208, 0.4753, 0.7969], ["O", 0.682, 0.8383, 0.7578], ["Al", 0.398, 0.5506, 0.8904], ["O", 0.4979, 0.4821, 0.9588], ["Al", 0.0808, 0.343, 0.822], ["Al", 0.5254, 0.291, 0.7424], ["Al", 0.8855, 0.7496, 0.826], ["O", 0.6784, 0.1722, 0.8064], ["Al", 0.943, 0.5276, 0.7909], ["Al", 0.8532, 0.8468, 0.8766], ["O", 0.7579, 0.4352, 0.8019], ["O", 0.7426, 0.4195, 0.8594], ["Al", 0.533, 0.9896, 0.8081], ["Hf", 0.0461, 0.2921, 0.7479], ["O", 0.6639, 0.2894, 0.6583], ["O", 0.9849, 0.1514, 0.7106], ["O", 0.5158, 0.4252, 0.7622], ["O", 0.1534, 0.3357, 0.6635], ["Al", 0.1882, 0.4572, 0.6945], ["O", 0.563, 0.8584, 0.7156], ["O", 0.029, 0.4084, 0.7143], ["O", 0.9979, 0.0229, 0.6578], ["O", 0.8173, 0.978, 0.8669], ["O", 0.7851, 0.1849, 0.8568], ["O", 0.1381, 0.6398, 0.7801], ["Al", 0.8194, 0.1189, 0.8923], ["O", 0.4167, 0.6288, 0.7644], ["O", 0.9278, 0.6109, 0.7565], ["O", 0.9037, 0.9003, 0.8045], ["Al", 0.3307, 0.3635, 0.9411], ["O", 0.3358, 0.9406, 0.8019], ["O", 0.1367, 0.9039, 0.7584], ["Al", 0.0442, 0.0722, 0.7993], ["Al", 0.2716, 0.0351, 0.7833], ["O", 0.3409, 0.2197, 0.9311], ["O", 0.5622, 0.4915, 0.6572], ["Al", 0.5413, 0.0464, 0.8853], ["O", 0.5873, 0.7669, 0.6589], ["O", 0.5316, 0.6814, 0.914], ["O", 0.7335, 0.4777, 0.7014], ["Al", 0.4372, 0.5104, 0.7387], ["O", 0.8498, 0.8125, 0.9141], ["Al", 0.3619, 0.7824, 0.8526], ["O", 0.1652, 0.4058, 0.7862], ["Al", 0.0636, 0.9863, 0.7345], ["O", 0.4416, 0.9163, 0.9578], ["O", 0.9014, 0.8865, 0.7146], ["O", 0.5492, 0.9841, 0.7661], ["O", 0.3689, 0.1764, 0.6564], ["O", 0.8509, 0.6985, 0.9608], ["O", 0.6411, 0.8031, 0.9602], ["Al", 0.0009, 0.1733, 0.6727], ["O", 0.044, 0.4808, 0.9573], ["O", 0.2993, 0.7817, 0.6483], ["Hf", 0.6762, 0.6472, 0.934], ["Al", 0.1889, 0.7679, 0.8139], ["Al", 0.2123, 0.559, 0.9384], ["Al", 0.7016, 0.1582, 0.6706], ["Al", 0.5033, 0.8062, 0.7518], ["O", 0.4602, 0.2664, 0.7066], ["O", 0.098, 0.8168, 0.6604], ["O", 0.1598, 0.0135, 0.7021], ["O", 0.4044, 0.9881, 0.7009], ["O", 0.271, 0.4565, 0.9184], ["O", 0.4504, 0.431, 0.8775], ["Al", 0.7979, 0.0559, 0.8348], ["Al", 0.9891, 0.8782, 0.679], ["O", 0.9209, 0.3759, 0.7655], ["O", 0.566, 0.0061, 0.6538], ["O", 0.2873, 0.1305, 0.8682], ["O", 0.8589, 0.1795, 0.6553], ["O", 0.1214, 0.8801, 0.9097], ["Al", 0.1693, 0.9293, 0.8715], ["Al", 0.4867, 0.7875, 0.9406], ["O", 0.3234, 0.7115, 0.8159], ["O", 0.7514, 0.6827, 0.8566], ["O", 0.8458, 0.3216, 0.9085], ["O", 0.821, 0.7331, 0.6623], ["Al", 0.269, 0.591, 0.7863], ["Al", 0.425, 0.9845, 0.7396], ["Al", 0.1266, 0.7368, 0.7475], ["O", 0.1715, 0.291, 0.9626], ["O", 0.2826, 0.6385, 0.6899], ["Al", 0.7489, 0.2169, 0.7695], ["O", 0.8826, 0.187, 0.9622], ["O", 0.5001, 0.9619, 0.8495], ["O", 0.0078, 0.9986, 0.9597], ["Al", 0.3339, 0.0974, 0.6901], ["O", 0.6483, 0.012, 0.9068], ["O", 0.7109, 0.6582, 0.8012], ["Al", 0.2671, 0.8674, 0.9303], ["Al", 0.6299, 0.4976, 0.8629], ["Hf", 0.7818, 0.993, 0.7251], ["O", 0.0665, 0.6747, 0.711], ["Hf", 0.8828, 0.4763, 0.7242], ["Al", 0.0109, 0.1514, 0.9454], ["O", 0.7223, 0.119, 0.706], ["O", 0.2574, 0.4077, 0.7262], ["O", 0.1468, 0.8411, 0.9604], ["O", 0.9688, 0.4181, 0.823], ["O", 0.6828, 0.2938, 0.7452], ["Al", 0.726, 0.3717, 0.8973], ["Al", 0.7827, 0.3257, 0.8324], ["Al", 0.6428, 0.6537, 0.6775], ["O", 0.9738, 0.1563, 0.9097], ["O", 0.366, 0.6507, 0.8685], ["Al", 0.9977, 0.8481, 0.9393], ["O", 0.4013, 0.1212, 0.7559], ["O", 0.321, 0.8032, 0.745], ["O", 0.5128, 0.3968, 0.8284], ["O", 0.662, 0.9205, 0.8129]]}, "structure_after_r2scan": {"lattice_angstrom": [[9.567, 5.524, 0.0], [-9.567, 5.524, 0.0], [0.0, 0.0, 45.376]], "sites_fractional": [["Ga", 0.9983, 0.5035, 0.6196], ["Ga", 0.1662, 0.8349, 0.6206], ["Ga", 0.9984, 0.0045, 0.6169], ["Ga", 0.1681, 0.3427, 0.6206], ["Ga", 0.3239, 0.6804, 0.6161], ["Ga", 0.3334, 0.1683, 0.6177], ["Ga", 0.5049, 0.5003, 0.6183], ["Ga", 0.6553, 0.8286, 0.619], ["Ga", 0.5006, 0.0026, 0.6159], ["Ga", 0.6654, 0.3323, 0.6174], ["Ga", 0.8334, 0.679, 0.6219], ["Ga", 0.8361, 0.1693, 0.6145], ["N", 0.1551, 0.667, 0.6017], ["N", 0.3312, 0.0002, 0.6042], ["N", 0.1673, 0.1752, 0.605], ["N", 0.3359, 0.5094, 0.6076], ["N", 0.4978, 0.8349, 0.6024], ["N", 0.5001, 0.3344, 0.6032], ["N", 0.6664, 0.6696, 0.6044], ["N", 0.826, 0.9954, 0.6042], ["N", 0.6693, 0.1706, 0.6023], ["N", 0.8302, 0.5068, 0.6067], ["N", 0.9993, 0.8384, 0.6046], ["N", 0.0035, 0.3393, 0.6038], ["Ga", 0.1645, 0.667, 0.5603], ["Ga", 0.3319, 0.9989, 0.5613], ["Ga", 0.167, 0.1683, 0.5616], ["Ga", 0.3336, 0.501, 0.5622], ["Ga", 0.5005, 0.8335, 0.5603], ["Ga", 0.5002, 0.3333, 0.5608], ["Ga", 0.6678, 0.6674, 0.5616], ["Ga", 0.8317, 0.9981, 0.5611], ["Ga", 0.6668, 0.1674, 0.5601], ["Ga", 0.8337, 0.5022, 0.5625], ["Ga", 0.9998, 0.8329, 0.5618], ["Ga", 0.0018, 0.3357, 0.5611], ["N", 0.0, 0.5, 0.547], ["N", 0.1667, 0.8333, 0.547], ["N", 0.0, 0.0, 0.547], ["N", 0.1667, 0.3333, 0.547], ["N", 0.3333, 0.6667, 0.547], ["N", 0.3333, 0.1667, 0.547], ["N", 0.5, 0.5, 0.547], ["N", 0.6667, 0.8333, 0.547], ["N", 0.5, 0.0, 0.547], ["N", 0.6667, 0.3333, 0.547], ["N", 0.8333, 0.6667, 0.547], ["N", 0.8333, 0.1667, 0.547], ["Ga", 0.0, 0.5, 0.5039], ["Ga", 0.1667, 0.8333, 0.5039], ["Ga", 0.0, 0.0, 0.5039], ["Ga", 0.1667, 0.3333, 0.5039], ["Ga", 0.3333, 0.6667, 0.5039], ["Ga", 0.3333, 0.1667, 0.5039], ["Ga", 0.5, 0.5, 0.5039], ["Ga", 0.6667, 0.8333, 0.5039], ["Ga", 0.5, 0.0, 0.5039], ["Ga", 0.6667, 0.3333, 0.5039], ["Ga", 0.8333, 0.6667, 0.5039], ["Ga", 0.8333, 0.1667, 0.5039], ["N", 0.1667, 0.6667, 0.4898], ["N", 0.3333, 1.0, 0.4898], ["N", 0.1667, 0.1667, 0.4898], ["N", 0.3333, 0.5, 0.4898], ["N", 0.5, 0.8333, 0.4898], ["N", 0.5, 0.3333, 0.4898], ["N", 0.6667, 0.6667, 0.4898], ["N", 0.8333, 1.0, 0.4898], ["N", 0.6667, 0.1667, 0.4898], ["N", 0.8333, 0.5, 0.4898], ["N", 0.0, 0.8333, 0.4898], ["N", 1.0, 0.3333, 0.4898], ["Ga", 0.1667, 0.6667, 0.4466], ["Ga", 0.3333, 1.0, 0.4466], ["Ga", 0.1667, 0.1667, 0.4466], ["Ga", 0.3333, 0.5, 0.4466], ["Ga", 0.5, 0.8333, 0.4466], ["Ga", 0.5, 0.3333, 0.4466], ["Ga", 0.6667, 0.6667, 0.4466], ["Ga", 0.8333, 1.0, 0.4466], ["Ga", 0.6667, 0.1667, 0.4466], ["Ga", 0.8333, 0.5, 0.4466], ["Ga", 0.0, 0.8333, 0.4466], ["Ga", 1.0, 0.3333, 0.4466], ["N", 0.0, 0.5, 0.4325], ["N", 0.1667, 0.8333, 0.4325], ["N", 0.0, 0.0, 0.4325], ["N", 0.1667, 0.3333, 0.4325], ["N", 0.3333, 0.6667, 0.4325], ["N", 0.3333, 0.1667, 0.4325], ["N", 0.5, 0.5, 0.4325], ["N", 0.6667, 0.8333, 0.4325], ["N", 0.5, 0.0, 0.4325], ["N", 0.6667, 0.3333, 0.4325], ["N", 0.8333, 0.6667, 0.4325], ["N", 0.8333, 0.1667, 0.4325], ["Ga", 0.0, 0.5, 0.3894], ["Ga", 0.1667, 0.8333, 0.3894], ["Ga", 0.0, 0.0, 0.3894], ["Ga", 0.1667, 0.3333, 0.3894], ["Ga", 0.3333, 0.6667, 0.3894], ["Ga", 0.3333, 0.1667, 0.3894], ["Ga", 0.5, 0.5, 0.3894], ["Ga", 0.6667, 0.8333, 0.3894], ["Ga", 0.5, 0.0, 0.3894], ["Ga", 0.6667, 0.3333, 0.3894], ["Ga", 0.8333, 0.6667, 0.3894], ["Ga", 0.8333, 0.1667, 0.3894], ["N", 0.1667, 0.6667, 0.3753], ["N", 0.3333, 1.0, 0.3753], ["N", 0.1667, 0.1667, 0.3753], ["N", 0.3333, 0.5, 0.3753], ["N", 0.5, 0.8333, 0.3753], ["N", 0.5, 0.3333, 0.3753], ["N", 0.6667, 0.6667, 0.3753], ["N", 0.8333, 1.0, 0.3753], ["N", 0.6667, 0.1667, 0.3753], ["N", 0.8333, 0.5, 0.3753], ["N", 0.0, 0.8333, 0.3753], ["N", 1.0, 0.3333, 0.3753], ["H", 0.3333, 1.0, 0.3528], ["H", 0.1667, 0.1667, 0.3528], ["H", 0.3333, 0.5, 0.3528], ["H", 0.5, 0.8333, 0.3528], ["H", 0.6667, 0.6667, 0.3528], ["H", 0.6667, 0.1667, 0.3528], ["H", 0.8333, 0.5, 0.3528], ["H", 0.0, 0.8333, 0.3528], ["H", 1.0, 0.3333, 0.3528], ["Ga", 0.0074, 0.4997, 0.999], ["Ga", 0.1653, 0.8316, 0.9996], ["Ga", 0.0004, 0.9944, 0.0004], ["Ga", 0.1663, 0.3288, 0.0024], ["Ga", 0.3374, 0.6625, 0.0027], ["Ga", 0.3359, 0.1647, 0.0055], ["Ga", 0.5005, 0.4985, 0.9994], ["Ga", 0.6656, 0.8286, 0.9998], ["Ga", 0.4946, 0.9861, 0.9962], ["Ga", 0.6759, 0.3316, 0.9979], ["Ga", 0.8375, 0.6665, 0.0002], ["Ga", 0.8337, 0.1628, 0.0012], ["N", 0.1694, 0.6668, 0.0137], ["N", 0.3354, 0.9973, 0.0133], ["N", 0.1673, 0.1609, 0.0152], ["N", 0.334, 0.4921, 0.0156], ["N", 0.5019, 0.8306, 0.0153], ["N", 0.5061, 0.3316, 0.0128], ["N", 0.6675, 0.6618, 0.0141], ["N", 0.8344, 0.9959, 0.014], ["N", 0.6618, 0.1569, 0.0126], ["N", 0.8408, 0.5011, 0.0136], ["N", 0.0016, 0.8321, 0.0152], ["N", 0.0014, 0.3325, 0.0151], ["Ga", 0.1662, 0.6662, 0.0569], ["Ga", 0.3341, 0.9981, 0.0572], ["Ga", 0.1656, 0.1656, 0.0582], ["Ga", 0.3339, 0.4991, 0.0579], ["Ga", 0.501, 0.8341, 0.0574], ["Ga", 0.5027, 0.3349, 0.0571], ["Ga", 0.667, 0.6664, 0.0569], ["Ga", 0.833, 0.999, 0.057], ["Ga", 0.665, 0.1645, 0.056], ["Ga", 0.8349, 0.5006, 0.0566], ["Ga", 0.9999, 0.833, 0.0575], ["Ga", 1.0, 0.334, 0.0576], ["N", 0.0, 0.5, 0.0713], ["N", 0.1667, 0.8333, 0.0713], ["N", 0.0, 0.0, 0.0713], ["N", 0.1667, 0.3333, 0.0713], ["N", 0.3333, 0.6667, 0.0713], ["N", 0.3333, 0.1667, 0.0713], ["N", 0.5, 0.5, 0.0713], ["N", 0.6667, 0.8333, 0.0713], ["N", 0.5, 0.0, 0.0713], ["N", 0.6667, 0.3333, 0.0713], ["N", 0.8333, 0.6667, 0.0713], ["N", 0.8333, 0.1667, 0.0713], ["Ga", 0.0, 0.5, 0.1145], ["Ga", 0.1667, 0.8333, 0.1145], ["Ga", 0.0, 0.0, 0.1145], ["Ga", 0.1667, 0.3333, 0.1145], ["Ga", 0.3333, 0.6667, 0.1145], ["Ga", 0.3333, 0.1667, 0.1145], ["Ga", 0.5, 0.5, 0.1145], ["Ga", 0.6667, 0.8333, 0.1145], ["Ga", 0.5, 0.0, 0.1145], ["Ga", 0.6667, 0.3333, 0.1145], ["Ga", 0.8333, 0.6667, 0.1145], ["Ga", 0.8333, 0.1667, 0.1145], ["N", 0.1667, 0.6667, 0.1286], ["N", 0.3333, 1.0, 0.1286], ["N", 0.1667, 0.1667, 0.1286], ["N", 0.3333, 0.5, 0.1286], ["N", 0.5, 0.8333, 0.1286], ["N", 0.5, 0.3333, 0.1286], ["N", 0.6667, 0.6667, 0.1286], ["N", 0.8333, 1.0, 0.1286], ["N", 0.6667, 0.1667, 0.1286], ["N", 0.8333, 0.5, 0.1286], ["N", 0.0, 0.8333, 0.1286], ["N", 1.0, 0.3333, 0.1286], ["Ga", 0.1667, 0.6667, 0.1717], ["Ga", 0.3333, 1.0, 0.1717], ["Ga", 0.1667, 0.1667, 0.1717], ["Ga", 0.3333, 0.5, 0.1717], ["Ga", 0.5, 0.8333, 0.1717], ["Ga", 0.5, 0.3333, 0.1717], ["Ga", 0.6667, 0.6667, 0.1717], ["Ga", 0.8333, 1.0, 0.1717], ["Ga", 0.6667, 0.1667, 0.1717], ["Ga", 0.8333, 0.5, 0.1717], ["Ga", 0.0, 0.8333, 0.1717], ["Ga", 1.0, 0.3333, 0.1717], ["N", 0.0, 0.5, 0.1858], ["N", 0.1667, 0.8333, 0.1858], ["N", 0.0, 0.0, 0.1858], ["N", 0.1667, 0.3333, 0.1858], ["N", 0.3333, 0.6667, 0.1858], ["N", 0.3333, 0.1667, 0.1858], ["N", 0.5, 0.5, 0.1858], ["N", 0.6667, 0.8333, 0.1858], ["N", 0.5, 0.0, 0.1858], ["N", 0.6667, 0.3333, 0.1858], ["N", 0.8333, 0.6667, 0.1858], ["N", 0.8333, 0.1667, 0.1858], ["Ga", 0.0, 0.5, 0.2289], ["Ga", 0.1667, 0.8333, 0.2289], ["Ga", 0.0, 0.0, 0.2289], ["Ga", 0.1667, 0.3333, 0.2289], ["Ga", 0.3333, 0.6667, 0.2289], ["Ga", 0.3333, 0.1667, 0.2289], ["Ga", 0.5, 0.5, 0.2289], ["Ga", 0.6667, 0.8333, 0.2289], ["Ga", 0.5, 0.0, 0.2289], ["Ga", 0.6667, 0.3333, 0.2289], ["Ga", 0.8333, 0.6667, 0.2289], ["Ga", 0.8333, 0.1667, 0.2289], ["N", 0.1667, 0.6667, 0.2431], ["N", 0.3333, 1.0, 0.2431], ["N", 0.1667, 0.1667, 0.2431], ["N", 0.3333, 0.5, 0.2431], ["N", 0.5, 0.8333, 0.2431], ["N", 0.5, 0.3333, 0.2431], ["N", 0.6667, 0.6667, 0.2431], ["N", 0.8333, 1.0, 0.2431], ["N", 0.6667, 0.1667, 0.2431], ["N", 0.8333, 0.5, 0.2431], ["N", 0.0, 0.8333, 0.2431], ["N", 1.0, 0.3333, 0.2431], ["H", 0.3333, 1.0, 0.2655], ["H", 0.1667, 0.1667, 0.2655], ["H", 0.3333, 0.5, 0.2655], ["H", 0.5, 0.8333, 0.2655], ["H", 0.6667, 0.6667, 0.2655], ["H", 0.6667, 0.1667, 0.2655], ["H", 0.8333, 0.5, 0.2655], ["H", 0.0, 0.8333, 0.2655], ["H", 1.0, 0.3333, 0.2655], ["O", 0.9966, 0.8816, 0.8558], ["Al", 0.3841, 0.1669, 0.9012], ["Hf", 0.4567, 0.8335, 0.6797], ["O", 0.21, 0.1204, 0.8084], ["O", 0.8371, 0.1343, 0.7588], ["O", 0.3451, 0.6334, 0.9638], ["O", 0.3716, 0.996, 0.9035], ["O", 0.2086, 0.3529, 0.8426], ["O", 0.9964, 0.7003, 0.8137], ["O", 0.9602, 0.1676, 0.8156], ["O", 0.5598, 0.2259, 0.8916], ["O", 0.0316, 0.5288, 0.6586], ["Al", 0.1412, 0.6897, 0.6752], ["O", 0.549, 0.6028, 0.7104], ["Al", 0.5861, 0.3739, 0.6793], ["O", 0.2758, 0.7241, 0.9212], ["O", 0.2133, 0.8219, 0.8531], ["Al", 0.7203, 0.8277, 0.7939], ["O", 0.732, 0.3468, 0.9604], ["Al", 0.8683, 0.3331, 0.9453], ["Al", 0.333, 0.3036, 0.8472], ["O", 0.0648, 0.1147, 0.7606], ["O", 0.6819, 0.513, 0.906], ["Al", 0.6166, 0.482, 0.7968], ["O", 0.6783, 0.8451, 0.7586], ["Al", 0.3924, 0.5556, 0.8899], ["O", 0.4942, 0.4867, 0.9586], ["Al", 0.0771, 0.3509, 0.8219], ["Al", 0.5212, 0.2964, 0.7425], ["Al", 0.8804, 0.7553, 0.8259], ["O", 0.6743, 0.1809, 0.8062], ["Al", 0.9398, 0.5354, 0.7907], ["Al", 0.8475, 0.8539, 0.8762], ["O", 0.7546, 0.4439, 0.8016], ["O", 0.7381, 0.4269, 0.8591], ["Al", 0.5293, 0.9984, 0.8083], ["Hf", 0.0427, 0.2984, 0.7481], ["O", 0.6616, 0.2907, 0.6582], ["O", 0.9828, 0.1554, 0.7109], ["O", 0.5119, 0.4309, 0.7622], ["O", 0.1511, 0.3383, 0.6635], ["Al", 0.1862, 0.4604, 0.6946], ["O", 0.5608, 0.8629, 0.7161], ["O", 0.0266, 0.4126, 0.714], ["O", 0.9964, 0.0258, 0.6578], ["O", 0.8167, 0.9888, 0.8667], ["O", 0.7862, 0.1966, 0.8562], ["O", 0.1353, 0.6472, 0.7802], ["Al", 0.8217, 0.1333, 0.8917], ["O", 0.4124, 0.6351, 0.764], ["O", 0.9257, 0.6185, 0.7561], ["O", 0.8989, 0.9069, 0.8047], ["Al", 0.3271, 0.3689, 0.941], ["O", 0.3331, 0.9485, 0.8021], ["O", 0.1332, 0.9096, 0.7587], ["Al", 0.0398, 0.0782, 0.7994], ["Al", 0.2675, 0.0415, 0.7835], ["O", 0.3368, 0.2238, 0.9316], ["O", 0.5621, 0.4944, 0.6571], ["Al", 0.539, 0.0542, 0.8857], ["O", 0.5884, 0.77, 0.659], ["O", 0.5254, 0.6852, 0.914], ["O", 0.7341, 0.4831, 0.7006], ["Al", 0.4346, 0.5167, 0.7388], ["O", 0.8449, 0.8187, 0.9138], ["Al", 0.3581, 0.7901, 0.8527], ["O", 0.162, 0.4137, 0.7861], ["Al", 0.0602, 0.9912, 0.7346], ["O", 0.4388, 0.9168, 0.9583], ["O", 0.8989, 0.89, 0.7144], ["O", 0.5462, 0.992, 0.7663], ["O", 0.3662, 0.1767, 0.6562], ["O", 0.847, 0.7024, 0.9603], ["O", 0.6341, 0.8028, 0.9604], ["Al", 0.9989, 0.1757, 0.6731], ["O", 0.0373, 0.4827, 0.957], ["O", 0.3002, 0.7853, 0.6482], ["Hf", 0.6724, 0.6532, 0.9335], ["Al", 0.185, 0.7748, 0.8138], ["Al", 0.2053, 0.5605, 0.9381], ["Al", 0.6999, 0.1606, 0.671], ["Al", 0.4999, 0.8134, 0.7522], ["O", 0.4581, 0.2718, 0.7064], ["O", 0.0985, 0.8213, 0.6604], ["O", 0.1575, 0.0175, 0.7023], ["O", 0.4041, 0.9944, 0.701], ["O", 0.2664, 0.4606, 0.9179], ["O", 0.4456, 0.4369, 0.8774], ["Al", 0.7962, 0.0654, 0.8347], ["Al", 0.989, 0.8817, 0.6792], ["O", 0.9165, 0.3827, 0.765], ["O", 0.566, 0.0079, 0.6539], ["O", 0.2819, 0.135, 0.8685], ["O", 0.8569, 0.1813, 0.6553], ["O", 0.1163, 0.8838, 0.9093], ["Al", 0.1629, 0.9352, 0.8712], ["Al", 0.4781, 0.7857, 0.9413], ["O", 0.3212, 0.7199, 0.8158], ["O", 0.7451, 0.6899, 0.8566], ["O", 0.843, 0.3293, 0.9079], ["O", 0.8213, 0.7364, 0.662], ["Al", 0.2661, 0.5986, 0.7863], ["Al", 0.422, 0.991, 0.7398], ["Al", 0.1238, 0.743, 0.7475], ["O", 0.1675, 0.2961, 0.9623], ["O", 0.2813, 0.6418, 0.6899], ["Al", 0.7444, 0.222, 0.7692], ["O", 0.8782, 0.1894, 0.9616], ["O", 0.4962, 0.9697, 0.8499], ["O", 0.0037, 0.0031, 0.9591], ["Al", 0.3318, 0.1017, 0.6903], ["O", 0.6526, 0.0287, 0.9067], ["O", 0.706, 0.6644, 0.8013], ["Al", 0.2606, 0.8704, 0.93], ["Al", 0.6249, 0.504, 0.8626], ["Hf", 0.7798, 0.9973, 0.7259], ["O", 0.0664, 0.6799, 0.7109], ["Hf", 0.8814, 0.4824, 0.7243], ["Al", 0.008, 0.1567, 0.9448], ["O", 0.7199, 0.1209, 0.7062], ["O", 0.2553, 0.4113, 0.7262], ["O", 0.1425, 0.8452, 0.9602], ["O", 0.9658, 0.4269, 0.8223], ["O", 0.6777, 0.2979, 0.7447], ["Al", 0.7223, 0.3786, 0.8968], ["Al", 0.7801, 0.3354, 0.8319], ["Al", 0.644, 0.6565, 0.6779], ["O", 0.9761, 0.1693, 0.9092], ["O", 0.3619, 0.6578, 0.8684], ["Al", 0.9927, 0.8521, 0.9389], ["O", 0.3962, 0.1269, 0.7558], ["O", 0.3188, 0.8099, 0.7449], ["O", 0.5078, 0.4021, 0.8282], ["O", 0.6586, 0.9293, 0.8134]]}, "definitions": "The barrier for holes is the channel's valence edge less the insulator's, and that for electrons is the insulator's conduction edge less the channel's. By our own rule, the glass's valence edge passes over one filled level for every 20 anions, which in oxides usually puts it 0.2 to 0.7 eV under the highest, and with nitrogen can put it further. Its conduction edge passes over up to as many empty levels that are spread over fewer than ten atoms.", "run_times": ["r²SCAN and HSE06 on the channel's crystal (4 atoms): 11 s on 16 vCPUs (Intel Xeon).", "melt, quench and vibrations of the glass with PET-MAD, 6 runs (120 atoms): 1,011 to 3,952 s each on 4 vCPUs (AMD EPYC, Intel Xeon).", "r²SCAN relaxation of the glass in the DFT code, 6 runs (120 atoms): 106 to 282 s each on 16 vCPUs (AMD EPYC, Intel Xeon).", "levels of the glass in the DFT code, once with HSE06 and twice with dielectric-dependent PBE0, 6 runs (120 atoms): 231 to 403 s each on 16 vCPUs (AMD EPYC, Intel Xeon).", "melt and quench of the insulator on the channel with PET-MAD, 10 runs (302 atoms): 782 to 4,257 s each on 16 vCPUs (AMD EPYC, Intel Xeon).", "r²SCAN relaxation of the stack in the DFT code, 10 runs (392 atoms): 305 to 552 s each on 16 vCPUs (AMD EPYC, Intel Xeon)."]}